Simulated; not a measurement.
{"material": "amorphous SiO₂/largely crystalline HfO₂ with an oxide layer of 75% Eu and 25% Rb", "family": "dipole layers between amorphous silica and largely crystalline hafnia", "design": {"dopant": "Rb", "codopant": "Eu", "share": 75}, "added_cations_1e14_per_cm2": {"Eu": 5.44, "Rb": 1.81}, "method": "Learned potentials made this structure. NEP89 quenched the two films, and PET-MAD relaxed them, and then, with every mass set to 25 u, melted the middle of the stack at 5000 K, held it at 3200 K for 4.5 ps, cooled it to 1400 K in 9 ps and then to 100 K, and relaxed it. r²SCAN in VASP at 420 eV (PAW, Γ point, dipole correction) then relaxed it for up to 12 steps, towards 0.12 eV/Å. Atoms tagged 0 stayed where the potentials put them, and those tagged 2 moved as one body. A threshold shift is the vacuum step of a blank, which is the same stack with a layer of HfO₂, less this stack's. The learned potential is poor for open 4f shells, so it melted Y in place of Eu, and only the DFT relaxation tells the two apart. There Eu is trivalent, with its 4f electrons held in the core, so their levels are left out of the gap. Our DFT code has no PAW file of Eu, Gd or Yb with 4f in the core, so VASP calculated these cells. The undoped ones are our DFT code's.", "check_against_measurements": "This method missed its check: for six elements, differences between mean shifts were 0.32 V off, where 0.25 was allowed and predicting no change gives 0.44. That supports a large change's direction, and not its size. The other quantities are unchecked. No measured shift was compared for Eu. No measured shift was compared for Rb.", "limits": "There is no silicon channel, gate metal or fixed charge, and the layer was put at the interface by hand. The potentials have no explicit long-range electrostatics. PET-MAD's energies favour large dipoles more than r²SCAN's do, so it probably exaggerates differences between layers. The slab's free faces can set its gap. The melt's height is fixed by an assumed volume for each oxide, which the added thickness mostly repeats.", "note": "This is one small glass. Its step scatters from glass to glass by 0.6 to 1.2 V, depending on the layer, so only the mean of many is a prediction. A state's shares are of its weight inside VASP's PAW spheres, and another division would give other shares.", "zero_of_the_shifts": "The blank only adds HfO₂ to HfO₂, which should shift nothing, yet its vacuum step lies 0.26 ± 0.05 V from that of the stack with no layer, for an unknown cause. So the zero of these shifts is unsure by about that much, and those from the blank were mostly more negative than the measured ones.", "threshold_shift_of_all_cells_V": {"mean": -0.809, "standard_error": 0.083, "cells": 127, "mean_from_the_stack_with_no_layer": -0.547}, "r2SCAN": {"vacuum_step_hafnia_less_silica_eV": -2.822, "slab_gap_eV": 2.618, "highest_filled_state_shares": {"O": 0.95, "Si": 0.01, "Hf": 0.0, "Eu": 0.04, "Rb": 0.0}, "lowest_empty_state_shares": {"O": 0.14, "Si": 0.0, "Hf": 0.86, "Eu": 0.0, "Rb": 0.0}, "threshold_shift_V": 1.592, "largest_force_left_eV_per_angstrom": 0.129, "dopants": {"Eu": {"effective_coordination_number": 4.64, "oxygen_bond_angstrom": 2.25, "share_of_its_oxygens_on_Si": 0.48, "share_of_its_oxygens_on_Hf": 0.59}, "Rb": {"effective_coordination_number": 5.78, "oxygen_bond_angstrom": 3.001, "share_of_its_oxygens_on_Si": 0.83, "share_of_its_oxygens_on_Hf": 0.25}}, "Si_O_Si_bridges": 39, "oxygens_on_one_Si": 18, "O_O_bonds": 0}, "structure_from_the_learned_potentials": {"cell_angstrom": [10.5, 10.5, 29.0], "elements": "O Si O O Si Si O O O O O Si O Si O Si O O Si O O O O Si Si O Si O Si O Si O O O Si Si O O Si O O O Si O Si O Si Si Si O O O Si Si O O O Si O O O O O O O Si O O O O O O O O O Hf Hf O O O O O O O O Hf O O O O O O O Hf O O O O O O Hf Hf O O O O Hf O Hf Hf O O O Hf Hf O O O O Hf O O O Hf O Hf O O O Hf Hf Hf O Hf O Hf O Hf Hf Hf Hf O O Hf Eu O O Rb Eu Rb O O O O O Eu O Eu O Eu O Eu", "tags": "100000110010011000101101101111001010101110010001001100001110001000001010212211122222122112221212211112211111122111121221112122222222221111221111111111111111111111", "positions_angstrom": [[8.421, 9.465, 9.46], [5.124, 1.172, 6.036], [5.323, 3.706, 8.374], [8.865, 1.651, 5.739], [7.66, 2.62, 6.258], [10.136, 1.412, 6.709], [7.401, 1.806, 12.231], [3.342, 0.482, 10.232], [8.237, 4.099, 6.005], [4.528, 6.225, 8.38], [9.397, 0.203, 11.832], [8.641, 9.618, 7.866], [7.549, 8.554, 5.014], [4.78, 6.306, 16.896], [1.09, 7.305, 14.552], [0.167, 6.698, 8.4], [8.772, 8.165, 7.164], [3.753, 8.69, 8.841], [2.717, 9.869, 9.199], [9.89, 0.076, 7.587], [0.707, 3.965, 10.071], [4.934, 1.194, 12.572], [0.75, 8.021, 7.604], [2.144, 4.144, 10.891], [10.013, 3.068, 14.479], [2.434, 0.303, 7.9], [7.226, 8.831, 10.464], [8.049, 8.012, 11.54], [2.079, 1.175, 11.006], [3.275, 4.402, 9.754], [5.025, 7.752, 8.424], [9.002, 6.321, 5.196], [6.007, 1.916, 10.112], [10.246, 2.674, 7.738], [8.979, 1.726, 11.831], [6.013, 2.256, 8.571], [0.931, 3.869, 14.666], [3.163, 4.462, 6.977], [10.484, 2.648, 9.431], [8.362, 6.833, 18.451], [6.373, 10.037, 11.126], [3.552, 1.296, 5.656], [1.809, 5.321, 6.674], [8.781, 3.857, 15.12], [9.44, 5.14, 6.224], [1.423, 5.681, 8.227], [2.34, 0.419, 6.29], [0.922, 8.702, 15.333], [8.935, 7.883, 5.555], [7.305, 10.165, 7.141], [0.916, 1.412, 9.873], [4.692, 10.488, 15.21], [4.047, 4.688, 8.369], [1.264, 8.144, 6.055], [5.156, 1.198, 7.674], [0.493, 4.634, 5.954], [6.236, 7.916, 9.518], [6.104, 1.11, 11.519], [9.117, 2.473, 10.327], [9.471, 5.82, 7.701], [0.996, 1.225, 5.884], [10.416, 8.448, 5.151], [1.697, 0.326, 12.304], [2.024, 6.709, 5.808], [6.22, 2.295, 5.546], [6.49, 9.203, 6.093], [7.465, 2.416, 7.862], [5.609, 8.139, 6.949], [10.187, 7.05, 9.861], [2.268, 9.375, 5.767], [2.494, 2.67, 11.561], [5.518, 10.246, 5.358], [4.402, 5.024, 23.936], [0.962, 4.39, 20.034], [6.886, 10.273, 22.168], [8.361, 3.273, 23.555], [6.864, 6.96, 19.703], [7.833, 8.598, 20.376], [9.938, 9.367, 15.136], [1.636, 3.27, 22.169], [4.404, 8.522, 23.932], [6.883, 3.274, 22.172], [9.609, 3.282, 21.968], [4.404, 1.523, 23.933], [4.426, 7.715, 16.141], [5.771, 5.024, 22.463], [4.362, 10.275, 21.976], [9.769, 2.668, 12.919], [8.22, 3.995, 18.604], [1.636, 6.77, 22.172], [1.962, 1.518, 23.983], [9.656, 1.525, 23.921], [8.224, 1.527, 19.715], [0.523, 5.02, 22.454], [2.484, 0.552, 17.36], [7.216, 8.524, 23.984], [1.961, 5.018, 23.984], [0.34, 3.722, 17.351], [5.333, 8.405, 20.365], [5.625, 2.934, 18.108], [1.645, 2.277, 16.581], [0.526, 8.519, 22.452], [4.358, 6.775, 21.977], [3.056, 9.117, 19.331], [1.641, 6.921, 19.135], [5.735, 1.483, 20.428], [4.69, 10.387, 19.778], [0.641, 1.459, 20.403], [9.356, 0.272, 16.455], [0.526, 1.519, 22.451], [7.217, 1.522, 23.982], [3.437, 5.115, 19.863], [6.316, 5.081, 20.367], [8.885, 10.15, 19.968], [2.757, 3.288, 20.211], [1.962, 8.521, 23.983], [2.545, 3.178, 18.246], [6.885, 6.773, 22.173], [1.639, 10.271, 22.166], [10.325, 7.762, 18.33], [1.087, 8.669, 17.006], [9.058, 9.45, 18.024], [9.655, 5.025, 23.928], [6.736, 3.133, 19.616], [9.656, 8.522, 23.924], [8.362, 6.771, 23.556], [4.356, 3.278, 21.978], [9.609, 6.774, 21.967], [7.214, 5.023, 23.986], [3.107, 3.269, 23.562], [8.362, 10.272, 23.553], [5.774, 1.522, 22.461], [9.612, 10.274, 21.967], [3.109, 10.269, 23.559], [3.139, 1.21, 19.976], [3.552, 7.12, 19.932], [3.253, 2.389, 15.41], [1.661, 5.148, 18.058], [3.108, 6.769, 23.562], [5.774, 8.524, 22.461], [1.594, 0.122, 19.155], [0.052, 6.15, 17.191], [0.275, 9.127, 19.964], [3.666, 9.521, 16.515], [8.431, 5.131, 16.819], [7.591, 0.899, 16.114], [5.016, 6.813, 18.506], [7.067, 9.259, 13.938], [5.576, 1.638, 16.431], [8.013, 5.345, 10.293], [5.102, 10.403, 17.838], [6.172, 5.635, 16.471], [2.158, 5.205, 12.101], [0.111, 1.093, 17.932], [10.458, 1.696, 15.356], [3.213, 0.905, 13.755], [3.287, 5.528, 16.75], [10.269, 8.89, 11.093], [1.444, 9.25, 9.912], [9.969, 2.906, 19.228], [2.212, 9.663, 14.979], [2.134, 5.501, 14.216]]}, "structure_after_r2SCAN": {"cell_angstrom": [10.5, 10.5, 29.0], "elements": "O Si O O Si Si O O O O O Si O Si O Si O O Si O O O O Si Si O Si O Si O Si O O O Si Si O O Si O O O Si O Si O Si Si Si O O O Si Si O O O Si O O O O O O O Si O O O O O O O O O Hf Hf O O O O O O O O Hf O O O O O O O Hf O O O O O O Hf Hf O O O O Hf O Hf Hf O O O Hf Hf O O O O Hf O O O Hf O Hf O O O Hf Hf Hf O Hf O Hf O Hf Hf Hf Hf O O Hf Eu O O Rb Eu Rb O O O O O Eu O Eu O Eu O Eu", "tags": "100000110010011000101101101111001010101110010001001100001110001000001010212211122222122112221212211112211111122111121221112122222222221111221111111111111111111111", "positions_angstrom": [[8.407, 9.442, 9.449], [5.124, 1.172, 6.036], [5.323, 3.706, 8.374], [8.865, 1.651, 5.739], [7.66, 2.62, 6.258], [10.136, 1.412, 6.709], [7.395, 1.851, 12.205], [3.285, 0.44, 10.257], [8.237, 4.099, 6.005], [4.528, 6.225, 8.38], [9.282, 0.165, 11.732], [8.641, 9.618, 7.866], [7.549, 8.554, 5.014], [4.626, 6.073, 16.755], [0.928, 7.131, 14.415], [0.167, 6.698, 8.4], [8.772, 8.165, 7.164], [3.753, 8.69, 8.841], [2.698, 9.842, 9.175], [9.89, 0.076, 7.587], [0.695, 3.929, 10.053], [4.957, 1.198, 12.591], [0.75, 8.021, 7.604], [2.131, 4.053, 10.859], [10.01, 2.887, 14.335], [2.434, 0.303, 7.9], [7.232, 8.83, 10.456], [8.011, 7.984, 11.548], [1.951, 1.088, 10.945], [3.28, 4.336, 9.752], [5.025, 7.752, 8.424], [9.002, 6.321, 5.196], [5.976, 1.91, 10.11], [10.246, 2.674, 7.738], [8.943, 1.7, 11.727], [6.013, 2.256, 8.571], [0.956, 3.611, 14.64], [3.163, 4.462, 6.977], [10.439, 2.644, 9.394], [8.242, 6.597, 18.337], [6.378, 10.046, 11.121], [3.552, 1.296, 5.656], [1.809, 5.321, 6.674], [8.745, 3.683, 14.891], [9.44, 5.14, 6.224], [1.423, 5.681, 8.227], [2.34, 0.419, 6.29], [0.78, 8.525, 15.197], [8.935, 7.883, 5.555], [7.305, 10.165, 7.141], [0.834, 1.376, 9.812], [4.576, 10.254, 15.068], [4.047, 4.688, 8.369], [1.264, 8.144, 6.055], [5.156, 1.198, 7.674], [0.493, 4.634, 5.954], [6.216, 7.923, 9.53], [6.111, 1.115, 11.512], [9.056, 2.473, 10.252], [9.471, 5.82, 7.701], [0.996, 1.225, 5.884], [10.416, 8.448, 5.151], [1.518, 0.196, 12.212], [2.024, 6.709, 5.808], [6.22, 2.295, 5.546], [6.49, 9.203, 6.093], [7.465, 2.416, 7.862], [5.609, 8.139, 6.949], [10.199, 7.025, 9.873], [2.268, 9.375, 5.767], [2.405, 2.563, 11.549], [5.518, 10.246, 5.358], [4.28, 4.762, 23.742], [0.837, 4.199, 19.927], [6.764, 10.011, 21.975], [8.239, 3.011, 23.362], [6.731, 6.722, 19.548], [7.69, 8.35, 20.228], [9.796, 9.185, 14.975], [1.515, 3.008, 21.976], [4.282, 8.26, 23.739], [6.762, 3.012, 21.979], [9.487, 3.02, 21.774], [4.283, 1.261, 23.739], [4.228, 7.471, 15.999], [5.65, 4.762, 22.269], [4.24, 10.013, 21.782], [9.866, 2.572, 12.76], [7.972, 3.682, 18.335], [1.515, 6.508, 21.978], [1.84, 1.256, 23.789], [9.534, 1.263, 23.728], [8.054, 1.265, 19.57], [0.401, 4.758, 22.261], [2.367, 0.333, 17.192], [7.094, 8.262, 23.79], [1.839, 4.756, 23.791], [0.19, 3.541, 17.199], [5.194, 8.163, 20.19], [5.309, 2.703, 18.082], [1.517, 2.096, 16.43], [0.404, 8.257, 22.259], [4.236, 6.513, 21.784], [2.918, 8.883, 19.152], [1.518, 6.712, 18.984], [5.601, 1.203, 20.262], [4.537, 10.14, 19.597], [0.489, 1.17, 20.238], [9.25, 0.08, 16.308], [0.405, 1.257, 22.258], [7.095, 1.26, 23.789], [3.292, 4.885, 19.68], [6.196, 4.83, 20.201], [8.729, 9.903, 19.808], [2.65, 3.048, 20.042], [1.84, 8.259, 23.79], [2.335, 2.948, 18.125], [6.764, 6.511, 21.98], [1.517, 10.008, 21.973], [10.191, 7.55, 18.193], [0.914, 8.495, 16.873], [8.933, 9.24, 17.873], [9.533, 4.763, 23.735], [6.562, 2.882, 19.46], [9.535, 8.26, 23.73], [8.24, 6.509, 23.363], [4.235, 3.016, 21.784], [9.487, 6.512, 21.774], [7.093, 4.761, 23.792], [2.985, 3.007, 23.368], [8.241, 10.009, 23.36], [5.652, 1.26, 22.268], [9.49, 10.012, 21.774], [2.987, 10.007, 23.366], [2.995, 0.97, 19.802], [3.413, 6.886, 19.766], [3.204, 2.21, 15.374], [1.512, 4.934, 17.952], [2.987, 6.507, 23.368], [5.653, 8.261, 22.267], [1.458, -0.116, 18.963], [-0.048, 5.966, 17.051], [0.139, 8.888, 19.806], [3.541, 9.313, 16.359], [8.313, 4.938, 16.597], [7.509, 0.748, 16.01], [4.889, 6.57, 18.352], [6.956, 9.139, 13.841], [5.42, 1.511, 16.26], [7.972, 5.351, 10.247], [4.961, 10.165, 17.68], [5.992, 5.392, 16.272], [2.167, 5.104, 12.076], [0.006, 0.891, 17.759], [10.354, 1.488, 15.21], [3.125, 0.796, 13.611], [3.141, 5.286, 16.668], [10.324, 8.825, 11.226], [1.415, 9.239, 9.876], [9.806, 2.695, 19.091], [2.079, 9.461, 14.849], [2.133, 5.36, 14.198]]}, "run_times": ["melt and quench of 2 cells with the learned potential PET-MAD, 64 runs (162 atoms): 2,958 to 5,435 s each on 4 vCPUs (AMD EPYC, Intel Xeon).", "r²SCAN relaxation in VASP, 127 runs (162 atoms): 1,085 to 6,194 s each on 16 vCPUs (AMD EPYC, Intel Xeon).", "HSE06 single point in VASP, 4 runs (162 atoms): 1,265 to 1,934 s each on 16 vCPUs (AMD EPYC, Intel Xeon)."]}